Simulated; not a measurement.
{"formula": "MgAg4Zn3", "space_group": "P4/mmm", "property": "relaxed structure and formation energy", "method": {"name": "r²SCAN", "program": "dft", "known_error": "On alloys and other crystals with few anions or none in our tests, it missed measured formation enthalpies by 0.05 eV per atom and volumes by 1.5% on average. Its competing phases and elements may have used any of our builds. Put on one zero, their energies agreed within 0.13 meV per atom in nine of ten, but about one magnetic run in fifty ended in another state."}, "notes": ["A learned potential took the relaxation's first steps, and DFT finished it. No distortion of lower symmetry was looked for, except any that an order of spins or orbitals brings, so the crystal may be unstable against one.", "The hull is built from a list of measured and predicted phases of these elements, in the same method. Most of those were relaxed by a learned potential and then loosely by DFT, which in a few left the potential's cell as it was.", "In our tests the cohesive energies of 22 transition metals missed by 0.4 eV per atom on average, and a compound carries its elements' errors in proportion.", "The states at the Fermi level are averaged over about 0.1 eV.", "A label such as Zn1 counts that element's sites, in the structure's order.", "The formation energy is relative to hcp Mg, fcc Ag and hcp Zn.", "Our list of phases has no other structure of this formula, so none was compared."], "structure": {"cell": {"a": 4.439, "c": 6.503}, "sites": [["Mg", "1a", 0, 0, 0], ["Ag", "4i", 0, 0.5, 0.2589], ["Zn", "1b", 0, 0, 0.5], ["Zn", "1c", 0.5, 0.5, 0], ["Zn", "1d", 0.5, 0.5, 0.5]], "relaxed_in": "r²SCAN", "before_relaxation": {"source": "a calculated one from the Alexandria database", "space_group": "P4/mmm", "cell": {"a": 4.527, "c": 6.491}, "sites": [["Mg", "1a", 0, 0, 0], ["Ag", "4i", 0, 0.5, 0.2571], ["Zn", "1b", 0, 0, 0.5], ["Zn", "1c", 0.5, 0.5, 0], ["Zn", "1d", 0.5, 0.5, 0.5]]}}, "values": {"formation_energy_eV_per_atom": -0.082, "energy_above_hull_meV_per_atom": 12, "cohesive_energy_eV_per_atom": 2.28, "band_gap_eV": 0.0, "states_at_fermi_level_per_eV_per_atom": 0.24, "unenhanced_sommerfeld_coefficient_mJ_per_K2_per_mol_of_atoms": 0.57, "density_g_per_cm3": 8.45, "volume_Å3_per_atom": 16.02, "magnetic_order": "none", "dimensions_of_bonding": 3, "is_polar": false, "nearest_neighbours_Å": {"Ag–Zn": 2.72, "Mg–Ag": 2.79}, "neighbours": {"Mg": "8 Ag at 2.79 Å and 4 Zn at 3.14 Å", "Ag": "6 Zn (4 at 2.72 and 2 at 2.79 Å), 2 Mg at 2.79 Å and 5 Ag at 3.14 Å", "Zn1": "8 Ag at 2.72 Å and 4 Zn at 3.14 Å", "Zn2": "8 Ag at 2.79 Å and 4 Mg at 3.14 Å", "Zn3": "8 Ag at 2.72 Å and 4 Zn at 3.14 Å"}, "lowest_mixture_of_other_formulas": [{"formula": "Ag6Zn7", "space_group": "R-3m", "share_of_atoms": 0.552, "formation_energy_eV_per_atom": -0.052, "structure_is_from": "Alexandria"}, {"formula": "MgAg3", "space_group": "Cmcm", "share_of_atoms": 0.292, "formation_energy_eV_per_atom": -0.13, "structure_is_by_analogy": true}, {"formula": "Mg2AgZn3", "space_group": "R-3m", "share_of_atoms": 0.156, "formation_energy_eV_per_atom": -0.176, "structure_is_from": "Alexandria"}], "energy_above_that_mixture_meV_per_atom": 12}, "notes_on_the_results": {"notes": ["The relaxed crystal is itself among the listed phases, one from Alexandria.", "No lower state came from starting with parallel spins."]}, "run_times": {"relaxation_and_ground_state": ["The learned potential PET-MAD, first guess at the structure, which DFT may not use (8 atoms): 14 s on 4 vCPUs (AMD EPYC).", "r²SCAN single point, 5 runs (8 atoms): from 8 s (64 k-points, spin-polarised) to 13 s (256 k-points, spin-polarised, light settings) on 4 vCPUs (AMD EPYC), summing to 52 s.", "r²SCAN relaxation (8 atoms, 294 k-points, 8 steps): 19 s on 4 vCPUs (AMD EPYC).", "r²SCAN relaxation (8 atoms, 640 k-points, 6 steps): 11 s on 16 vCPUs (AMD EPYC).", "r²SCAN single point with band energies (8 atoms, 384 k-points, bands at 179 k-points): 17 s on 4 vCPUs (AMD EPYC).", "Together these used 9.7 vCPU-minutes."]}}